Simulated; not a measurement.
{"formula": "HgCdBr4", "space_group": "P-4m2", "property": "effective masses", "method": {"name": "r²SCAN+rVV10 without spin–orbit coupling or phonons, as the bare bands' conductivity masses, averaged over each edge's carriers at 300 K", "program": "The DFT code and BoltzTraP2 26.3.1", "known_error": "In our tests against HSE06 with spin–orbit coupling, r²SCAN's mean masses were 8% off for the electrons of 12 semiconductors and 13% off for the holes of nine, which were mostly too light."}, "notes": ["A carrier's mass is the harmonic mean over directions.", "The distance to the next band is the least at one k-point, among the states within 0.1 eV of the edge.", "Spin–orbit coupling on its heavy atoms can change the masses markedly.", "Spin–orbit coupling splits a degenerate valence top, and can make the holes' density-of-states mass lighter.", "The remaining notes are on the crystal's structure and ground state.", "The gap of a halide in r²SCAN+rVV10 is typically 25 to 35% too narrow, by our tests.", "With spin–orbit coupling a gap in r²SCAN+rVV10 is usually too narrow, so it needn't be nearer the real one than the gap without."], "values": {"electron_mass_mₑ": 0.33, "electron_masses_by_direction_mₑ": {"in the ab plane": 0.31, "along c": 0.37}, "electron_density_of_states_mass_mₑ": 0.32, "effective_density_of_conduction_states_at_300_K_per_cm3": 4.5e+18, "conduction_bottom_at": "Γ", "distance_to_the_next_conduction_band_eV": 1.68, "hole_mass_mₑ": 1.7, "hole_masses_by_direction_mₑ": {"in the ab plane": 1.5, "along c": 2.4}, "hole_density_of_states_mass_mₑ": 2.7, "effective_density_of_valence_states_at_300_K_per_cm3": 1.1e+20, "valence_top_at": "Γ", "distance_to_the_next_valence_band_eV": 0.0}, "structure": {"cell": {"a": 4.162, "c": 11.249}, "sites": [["Hg", "1a", 0, 0, 0], ["Cd", "1c", 0.5, 0.5, 0.5], ["Br", "2g", 0, 0.5, 0.1449], ["Br", "2g", 0, 0.5, 0.6406]], "relaxed_in": "r²SCAN+rVV10", "starting_structure": "a calculated one from the Open Quantum Materials Database"}, "ground_state": {"method": "r²SCAN+rVV10", "program": "dft", "energy_above_hull_meV_per_atom": 66, "magnetic_order": "none"}, "notes_on_the_results": {"notes": ["Two bands meet at the valence top, to within 5 meV."]}, "run_times": {"this_property": ["r²SCAN+rVV10 single point with band energies, 4 runs (6 atoms, 50 k-points): from 13 s (bands at 52 k-points) to 27 s (bands at 118 k-points) on 4 vCPUs (Intel Xeon), summing to 79 s.", "r²SCAN+rVV10 single point with band energies, 2 runs (6 atoms, 50 k-points, bands at 320 k-points): 10 to 14 s each on 16 vCPUs.", "BoltzTraP2, band interpolation and Boltzmann transport (6 atoms, 5 bands, 305 irreducible k-points): 10 s on 4 vCPUs (Intel Xeon).", "Together these used 12 vCPU-minutes."]}}